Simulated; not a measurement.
{"title": "The residual resistivity of TiSi2 (C54) with Nb on sites of Ti, 2.9 for each 100 of all its sites, which is 9% of its Ti sites", "composition, at.%": {"Ti": 30.5, "Si": 66.7, "Nb": 2.9}, "the perfect crystal": "TiSi2 (C54), Fddd (70)", "series": ["The residual resistivity of TiSi2 (C54) with Nb on sites of Ti", "The residual resistivity of TiSi2 (C54) with defects, about 3 for each 100 of all the crystal's sites", "The residual resistivity of silicides with Nb on sites of the other element, about 3 for each 100 of all the crystal's sites"], "method": "The Kubo–Greenwood formula, summed by our own script on the levels and velocities of plane-wave PAW DFT in VASP 6.6.1, in r²SCAN, PBEsol and LDA, all on structures that PBEsol relaxed at 400 eV on 2×2×2 k-points. Each method has one self-consistent run on each cell, on 8 other inequivalent k-points, at 400 eV, with a Gaussian smearing of 0.1 eV and the PBE PAW datasets Si, Ti_pv and Nb_pv. The runs have no spin, and no moments were tried. A periodic cell conducts perfectly by itself, so each one's conductivity, as a mean over directions, was summed with an added scattering rate η of 0.1 to 0.5 eV (a Lorentzian's half width), and fitted to 1/(ρ + aη) + cη. The result is the cells' mean ρ, and the extrapolation is our own. The atoms are at rest, so it leaves out phonons, as well as grain boundaries, surfaces, spin–orbit coupling and localisation beyond the cell.", "structures found by": "Three supercells of different shapes each had 70 Ti and 140 Si sites. In each, 6 random Ti atoms were replaced by Nb. Each cell was shaken and relaxed on the learned potential PET-MAD, and PBEsol then relaxed its atoms and its cell. The disorder is frozen in, and wasn't annealed. We didn't calculate whether the crystal would hold so much, or would hold it in this form, so a real film may instead have other defects, clusters or a second phase.", "our tests": "We compared about 680 of our results with about 3 defects for each 100 sites, in PBEsol, with the dilute limit by another method and program, which they needn't match exactly. In hosts with ample carriers, about 530 defects with no spin gave a median of 0.99 times that limit, with four fifths between 0.78 and 1.22 times, and all between 0.3 and 2.5. Another 70 weak scatterers, whose limit is under 5 µΩ·cm, gave 0.8 to 2.3 times, and 34 that were run with spin 0.2 to 1.9. In semimetals and other hosts with few carriers, 46 gave 0.1 to 3.3 times. That leaves out the cases that we call unresolved and ten whose guests lay in another place, and no larger amount was compared. The functionals share these errors, so their spread is no bound on them.", "lab check": "This method narrowly passed its lab check on crystals. r²SCAN (or PBEsol, for three with moments) was off by a factor of 1.32 on average, where our limit for passing is 1.35, against the measured residual resistivities of 21 crystals with 2 to 26% of vacancies or solutes. It gave 0.6 to 1.3 times the measured value, but 3.5 times for one nitride whose perfect crystal is unstable. It put in the right order all ten pairs that differ only in amount, and whose measured values differ by over 20%. None had interstitials or exchanged atoms, and none was of NiAl, TiN, Ru, Mo, Rh or Ir.", "doubts": ["The perfect crystal should give zero, but gives 1.1 µΩ·cm in r²SCAN, 1.4 µΩ·cm in PBEsol and 1.4 µΩ·cm in LDA, as the fit can take low transitions between a crystal's own bands for scattering. This value may be too high by about as much.", "Some of these results are doubtful; see the notes after them."], "the methods' range, as % of their mean": 3, "each element's rough share of the states at the Fermi level within the atoms' spheres, in r²SCAN, %": {"Ti": 77, "Si": 18, "Nb": 6}, "the first cell": {"vectors, Å": [[-4.767, -12.278, 4.252], [4.772, 4.098, 12.774], [-11.923, 8.189, 4.258]], "atoms, Å": [["Si", -15.52, -3.35, 10.66], ["Si", -3.58, -8.89, 6.38], ["Si", -14.31, -2.75, 12.77], ["Si", -2.41, -5.4, 8.49], ["Si", -3.55, -3.39, 6.39], ["Si", -3.56, -0.69, 6.39], ["Si", -2.38, -2.74, 8.52], ["Si", -2.38, 2.76, 8.51], ["Si", -1.19, 0.72, 6.39], ["Si", -1.2, 3.39, 6.39], ["Si", 0.0, 1.35, 8.51], ["Si", -4.77, -5.43, 12.77], ["Si", -3.6, -7.48, 10.64], ["Si", -3.6, -4.79, 10.64], ["Si", -2.41, -6.87, 12.79], ["Si", -2.38, -1.33, 12.77], ["Si", -1.19, -3.36, 10.64], ["Si", -1.19, -0.69, 10.64], ["Si", 0.0, -2.75, 12.77], ["Si", -0.02, 2.78, 12.75], ["Si", 1.19, 0.71, 10.64], ["Si", 1.2, 3.39, 10.64], ["Si", 2.4, 1.31, 12.75], ["Si", -2.39, -5.42, 17.03], ["Si", -1.19, -7.47, 14.9], ["Si", -1.2, -4.79, 14.9], ["Si", -4.79, -10.93, 4.25], ["Si", -4.77, -5.44, 4.25], ["Si", 1.19, -3.38, 14.9], ["Si", 1.2, -0.72, 14.9], ["Si", -2.38, -6.83, 4.25], ["Si", -2.36, -1.31, 4.28], ["Si", -1.17, -3.39, 2.13], ["Si", -1.17, -0.69, 2.13], ["Si", -11.92, 5.44, 8.52], ["Si", -4.77, -9.52, 8.51], ["Si", -5.95, 0.74, 6.38], ["Si", -5.96, 3.4, 6.38], ["Si", -4.76, 1.35, 8.52], ["Si", -9.54, -5.44, 12.77], ["Si", -3.57, 4.8, 6.39], ["Si", -8.34, -4.8, 10.64], ["Si", -2.39, 5.44, 8.52], ["Si", -7.13, -1.35, 12.77], ["Si", -5.96, -3.38, 10.65], ["Si", -5.96, -0.7, 10.64], ["Si", -4.76, -2.75, 12.78], ["Si", -4.76, 2.76, 12.76], ["Si", -3.57, 0.71, 10.64], ["Si", -3.57, 3.4, 10.64], ["Si", -2.38, 1.35, 12.77], ["Si", -2.38, 6.85, 12.77], ["Si", -1.19, 4.81, 10.64], ["Si", -5.96, -4.79, 14.9], ["Si", 0.0, 5.44, 12.77], ["Si", -4.76, -1.34, 17.02], ["Si", -3.57, -3.38, 14.9], ["Si", -3.58, -0.71, 14.9], ["Si", -2.38, -2.75, 17.03], ["Si", -7.17, -1.32, 4.23], ["Si", -1.21, 0.7, 14.89], ["Si", -1.2, 3.41, 14.9], ["Si", -4.77, -2.81, 4.25], ["Si", -4.77, 2.76, 4.26], ["Si", -3.57, 0.73, 2.13], ["Si", -8.34, -8.88, 6.38], ["Si", -2.38, 1.34, 4.26], ["Si", -7.15, -5.43, 8.52], ["Si", -5.96, -7.49, 6.38], ["Si", -5.96, -4.82, 6.39], ["Si", -4.77, -6.84, 8.51], ["Si", -4.75, -1.31, 8.54], ["Si", -8.34, 4.8, 6.39], ["Si", -8.33, 7.45, 6.41], ["Si", -7.15, 5.43, 8.52], ["Si", -11.94, -1.35, 12.77], ["Si", -10.72, -3.39, 10.64], ["Si", -10.76, -0.73, 10.62], ["Si", -9.53, -2.77, 12.78], ["Si", -9.53, 2.78, 12.77], ["Si", -8.32, 0.75, 10.62], ["Si", -8.34, 3.4, 10.64], ["Si", -7.13, 1.36, 12.77], ["Si", -7.15, 6.85, 12.77], ["Si", -5.96, 4.8, 10.64], ["Si", -5.96, 7.48, 10.65], ["Si", -4.77, 5.44, 12.77], ["Si", -9.53, -1.34, 17.03], ["Si", -8.34, -3.39, 14.9], ["Si", -8.32, -0.73, 14.92], ["Si", -7.15, -2.75, 17.03], ["Si", -7.17, 2.79, 17.0], ["Si", -5.96, 0.71, 14.89], ["Si", -5.95, 3.4, 14.9], ["Si", -4.74, 1.32, 17.01], ["Si", -9.54, 2.75, 4.25], ["Si", -3.58, 4.81, 14.9], ["Si", -3.57, 7.49, 14.9], ["Si", -7.15, 1.34, 4.25], ["Si", -11.9, -5.44, 8.51], ["Si", -10.73, -7.49, 6.38], ["Si", -10.73, -4.82, 6.38], ["Si", -9.53, -6.85, 8.51], ["Si", -9.51, -1.31, 8.53], ["Si", -8.34, -3.4, 6.38], ["Si", -8.34, -0.68, 6.38], ["Si", -7.17, -2.78, 8.54], ["Si", -7.15, 2.76, 8.51], ["Si", -13.12, 0.71, 10.64], ["Si", -1.18, -4.8, 6.38], ["Si", -11.92, 1.33, 12.75], ["Si", 0.0, -1.34, 8.52], ["Si", -10.73, 4.81, 10.64], ["Si", -10.73, 7.49, 10.65], ["Si", -9.54, 5.45, 12.77], ["Si", 2.38, 2.75, 8.52], ["Si", -8.35, 8.89, 10.65], ["Si", -13.12, -0.72, 14.9], ["Si", -7.15, 9.52, 12.77], ["Si", 0.02, -5.4, 12.79], ["Si", -10.73, 0.73, 14.92], ["Si", -10.71, 3.41, 14.9], ["Si", -9.53, 1.36, 17.03], ["Si", -9.53, 6.85, 17.03], ["Si", -8.34, 4.81, 14.9], ["Si", -8.34, 7.49, 14.9], ["Si", -7.15, 5.44, 17.03], ["Si", -7.17, 10.93, 17.03], ["Si", -5.96, 8.9, 14.9], ["Si", -10.75, -0.73, 19.14], ["Si", -9.54, 5.42, 4.26], ["Si", -14.3, -1.32, 8.51], ["Si", -8.34, 0.73, 19.14], ["Si", -13.13, -0.69, 6.38], ["Si", -11.92, -2.77, 8.54], ["Si", -11.92, 2.76, 8.51], ["Si", -10.73, 0.73, 6.38], ["Si", -10.73, 3.4, 6.39], ["Si", -9.54, 1.35, 8.51], ["Si", -9.55, 6.85, 8.52], ["Ti", -2.39, -8.18, 8.51], ["Ti", -1.19, 2.05, 10.64], ["Ti", -2.38, 0.0, 8.51], ["Ti", -3.58, -6.13, 14.9], ["Ti", 0.0, 4.09, 8.52], ["Ti", -1.19, -2.04, 14.9], ["Ti", -2.38, -4.09, 12.77], ["Ti", 0.01, 0.01, 12.77], ["Ti", -5.96, -10.22, 6.38], ["Ti", 2.38, 4.09, 12.77], ["Ti", -3.58, -6.15, 6.38], ["Ti", -4.77, -8.18, 4.25], ["Ti", -1.18, -2.04, 6.39], ["Ti", -2.38, -4.09, 4.25], ["Ti", 1.19, 2.05, 6.39], ["Ti", 0.0, 0.0, 4.26], ["Ti", -3.57, 6.15, 10.65], ["Ti", -4.77, 4.09, 8.51], ["Ti", -5.96, -2.05, 14.9], ["Ti", -7.15, -4.09, 12.77], ["Ti", -3.58, 2.05, 14.89], ["Ti", -4.76, 0.01, 12.77], ["Ti", -1.19, 6.15, 14.9], ["Ti", -2.39, 4.1, 12.77], ["Ti", -8.35, -6.14, 6.38], ["Ti", -4.77, -4.09, 17.03], ["Ti", -7.15, -4.1, 4.25], ["Ti", -3.58, 2.05, 6.39], ["Ti", -4.77, 0.0, 4.25], ["Ti", -5.96, -6.14, 10.64], ["Ti", -7.15, -8.19, 8.51], ["Ti", -3.57, -2.04, 10.65], ["Ti", -4.77, -4.09, 8.51], ["Ti", -10.73, -2.04, 14.9], ["Ti", -11.92, -4.09, 12.78], ["Ti", -8.34, 2.05, 14.89], ["Ti", -5.96, 6.15, 14.9], ["Ti", -7.15, 4.1, 12.77], ["Ti", -8.34, -2.04, 19.15], ["Ti", -4.77, 8.19, 12.77], ["Ti", -7.14, 0.01, 17.03], ["Ti", -8.34, 2.06, 6.39], ["Ti", -4.77, 4.1, 17.03], ["Ti", -5.96, 6.14, 6.39], ["Ti", -7.15, 4.09, 4.25], ["Ti", -8.35, -2.04, 10.65], ["Ti", -9.54, -4.09, 8.51], ["Ti", -5.96, 2.06, 10.64], ["Ti", -7.14, 0.0, 8.51], ["Ti", 1.19, -2.04, 10.64], ["Ti", 0.0, -4.09, 8.51], ["Ti", -8.35, 10.24, 14.9], ["Ti", -9.54, 8.19, 12.77], ["Ti", -10.73, 2.05, 19.16], ["Ti", -11.93, 0.01, 17.03], ["Ti", -13.11, 2.05, 6.39], ["Ti", -9.53, 4.11, 17.03], ["Ti", -10.72, 6.14, 6.39], ["Ti", -7.15, 8.19, 17.03], ["Ti", -13.12, -2.04, 10.64], ["Ti", -10.72, 2.06, 10.64], ["Ti", -11.92, 0.01, 8.51], ["Ti", -8.34, 6.14, 10.64], ["Ti", -9.54, 4.1, 8.51], ["Nb", -1.19, -6.13, 10.64], ["Nb", -3.57, -2.04, 2.12], ["Nb", -5.96, -2.04, 6.39], ["Nb", -9.53, 0.0, 12.77], ["Nb", -10.73, -2.04, 6.38], ["Nb", -14.31, -4.09, 8.51]]}, "notes_on_the_results": {"doubts": ["In r²SCAN, PBEsol and LDA a higher range of η moves the value by over 20%."]}, "run_times": ["relaxations with the learned potential PET-MAD, and not DFT, 4 runs (210 atoms): 23 to 35 s each on 4 vCPUs (AMD EPYC, Intel Xeon).", "PBEsol relaxation, in VASP, 4 runs (210 atoms): 601 to 1,931 s each on 32 vCPUs (AMD EPYC, Intel Xeon).", "r²SCAN single point with optical matrix elements, in VASP, 6 runs (210 atoms): 1,863 to 3,203 s each on 32 vCPUs (AMD EPYC, Intel Xeon).", "PBEsol single point with optical matrix elements, in VASP, 6 runs (210 atoms): 1,251 to 2,320 s each on 32 vCPUs (AMD EPYC, Intel Xeon).", "LDA single point with optical matrix elements, in VASP, 6 runs (210 atoms): 875 to 2,810 s each on 32 vCPUs (AMD EPYC, Intel Xeon)."]}